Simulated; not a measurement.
{"film": "borosilicate glass with four B to 15 Si", "guest": "La", "charge": "+1", "method": "Plane-wave PAW DFT in our DFT code, at Γ, in fixed periodic cells with one added atom of the guest. Many starts were proposed by a learned potential, and r²SCAN found every structure here, with a cutoff of 330 eV, coarse grids and a held total spin. Energies are single points at those structures, with a free spin and the program's search for lower electronic states, in r²SCAN, r²SCAN+rVV10 and PBEsol at 570 eV, and in HSE06 and DD-PBE0 at 510 eV. (The cutoffs are smooth, and the program's warnings quote their upper ends, 10% higher.) Another method may prefer another site, spin or path than r²SCAN's. DD-PBE0 is PBE0 with 1/ε∞ of exact exchange, here 0.47. A full shell with a wide gap was tested for a magnetic state only in r²SCAN. There is no spin–orbit coupling, and no thermal or zero-point term. A cell's highest filled and lowest empty Kohn–Sham levels are given where they lie at the guest, shifted for its images, which can put them outside the gap.", "cells": "The film is modelled by 5 periodic cells, with no surface, which were chosen from 12 for a low energy and a wide gap. Each was built from chosen groups, with no dangling bond, by Wooten, Winer and Weaire's bond switching on our own rough springs, at a chosen 2.12 g/cm³, so its chemistry is assumed, and a deposited film has more defects. The learned potential PET-MAD-S 1.6 then relaxed each, with or without a brief anneal, and kept whichever of 40 or more local disturbances lowered it, and r²SCAN+rVV10 relaxed it to zero stress. This record uses 2 of them.", "check_against_measurements": "This film and charge haven't been checked. In the method's main check, which it missed, singly charged ions' barriers in SiO₂ and As₂Se₃ were about a quarter too low. Six looser comparisons were from 56% too low to 31% too high, and four disputed or doubtful measurements were missed by factors of 2 to 9.", "known_errors": "Cells' barriers scatter by a median 21% of their mean. A missed chain leaves a barrier too high, and a missed site too low. Searched twice as hard from another seed, 11 barriers under 2.8 eV moved by a mean of 7% (37% at worst). Higher ones are usually too high: 11 moved by a mean of 12% (39% at worst), mostly downwards. The RPA, at r²SCAN's structures, differed from 113 full shells' barriers by a mean of 4%, and VASP's r²SCAN from 14 barriers by 1%. In cells four times as large, 9 barriers at charge +1 moved by a mean of 1.4%, and 3 other saddles weren't found again. Real films have rarer and deeper traps, and other defects, than a few small cells do.", "film_alone": {"atoms_in_a_cell": {"Si": 30, "B": 8, "O": 72}, "density_g_per_cm3": 2.11, "r²SCAN_permittivity_at_Γ_as_a_median_of_three_cells": {"static": 3.62, "optical": 2.11}, "gap_at_Γ_eV": {"r²SCAN": 6.36, "r²SCAN+rVV10": 6.22, "PBEsol": 5.68, "HSE06": 7.48, "DD-PBE0": 10.54}}, "definitions": "A cell's barrier is the highest top on the lowest chain of hops found that takes the guest from its lowest site to a site at least 10 Å away, and counts from the lowest site. The search, in r²SCAN, pulled the guest from the low sites in many directions, ran elastic bands between some of them, converged the saddles that mattered, and relaxed to both sides of each. The other methods were run only at the first site and r²SCAN's one or two highest tops, so they can miss their own highest. It's that atom's own barrier, with no field and no other defect. The charge is the whole cell's, and the barrier has no correction for its images. The film's strain energy is that of its atoms as they stand, with the guest taken away, over the untouched film. Its lasting change compares the last site with the first, each emptied and relaxed. Two of the film's atoms count as bonded up to 0.33 Å over their covalent radii's sum, unless both are Si, Ge, B or P and they share two or more N, O or C neighbours. A bond is listed as broken or made only if their distance also changes by over 0.5 Å, and a metal's contacts with metals, Si or Ge aren't listed.", "this_charge's_mean_energy_over_the_stablest_at_mid-gap_eV": {"r²SCAN": 0.0, "HSE06": 0.0}, "mean_barrier_eV": {"r²SCAN": 2.35, "r²SCAN+rVV10": 2.34, "PBEsol": 2.36, "HSE06": 2.52, "DD-PBE0": 2.54}, "methods_spread_percent_of_r²SCAN's": 9, "methods_agree_on_the_cells'_order": true, "rates": {"about": "log₁₀ of the rate a second of such a move, from each method's mean barrier, with an assumed prefactor of 10¹³ a second, no field, and the film and the charge unchanged. An error of 0.2 eV is 1.5 powers of ten at 400 °C.", "100 °C": {"r²SCAN": -18.7, "r²SCAN+rVV10": -18.6, "PBEsol": -18.9, "HSE06": -21.0, "DD-PBE0": -21.3, "r²SCAN's_slowest_and_fastest_cells": [-20.5, -17.0]}, "400 °C": {"r²SCAN": -4.6, "r²SCAN+rVV10": -4.5, "PBEsol": -4.7, "HSE06": -5.9, "DD-PBE0": -6.0, "r²SCAN's_slowest_and_fastest_cells": [-5.6, -3.6]}}, "by_cell": {"cell 1": {"search": "8 paths that a learned potential proposed, 295 pulls (39 of them drawing together atoms of the film that had lost a bond) and 24 bands met 170 sites and 37 converged saddles, in 24,114 force calls, of which the last 4,210 gained little or nothing.", "barrier_eV": {"r²SCAN": 2.48, "r²SCAN+rVV10": 2.46, "PBEsol": 2.45, "HSE06": 2.6, "DD-PBE0": 2.64}, "r²SCAN": {"lowest_site": {"film's_bonds_changed": {"broken": {"Si–O": 1, "B–O": 1}, "made": {"Si–B": 1}}, "neighbours_Å": "O 2.14, O 2.14, O 2.79, O 2.84, O 2.86, O 2.97", "guest's_Bader_charge_e": 2.23, "cell's_moment_μB": 0, "lowest_empty_level": {"over_the_film's_valence_edge_eV": 4.37, "share_on_the_guest": 0.94}, "film's_strain_energy_eV": 8.2, "atoms_within_3.6_Å_of_the_guest_xyz": "O 0.41 -0.22 -2.09; O -1.94 -0.85 -0.29; O 0.39 -2.67 -0.71; O 0.82 -2.14 1.68; O -1.66 2.26 -0.55; O 0.72 2.66 -1.10; B -0.46 -0.75 -2.98; O 3.02 -0.82 1.41; Si 0.19 -3.35 0.75; B -3.03 -1.51 -0.76; Si -0.77 2.97 -1.74; O -2.46 1.79 1.87"}, "highest_top": {"distance_from_the_lowest_site_Å": 7.6, "film's_bonds_changed_since_then": {"broken": {"B–O": 1}, "made": {"B–O": 1}}, "neighbours_Å": "O 1.85, O 2.70, O 2.75, O 2.81, O 2.86, O 2.94, O 3.08, O 3.13", "guest's_Bader_charge_e": 2.0, "cell's_moment_μB": 0, "highest_filled_level": {"over_the_film's_valence_edge_eV": 1.2, "share_on_the_guest": 0.24}, "film's_strain_energy_eV": 9.1, "atoms_within_3.6_Å_of_the_guest_xyz": "O 0.89 1.47 0.69; O 0.75 -2.45 0.85; O -2.34 1.38 0.42; O -0.15 1.94 -2.03; O -2.62 -1.06 0.42; O 1.26 -0.14 -2.65; O 2.29 -1.02 1.78; O -1.57 -2.25 -1.51; B 2.07 -2.24 1.25; Si 1.27 1.51 -2.72; Si -2.45 -2.56 -0.17; Si -3.57 0.27 0.39"}, "hops": [{"top_eV": 1.86, "neighbours_at_the_top_Å": "O 1.95, O 2.54, O 2.97, O 3.01, O 3.02", "next_site_eV": 1.54, "neighbours_there_Å": "O 2.00, O 2.58, O 2.67, O 2.87, O 2.95, O 2.97", "guest_moves_Å": 3.8, "film's_largest_move_Å": 1.1}, {"top_eV": 2.07, "neighbours_at_the_top_Å": "O 1.86, O 2.87, O 2.90, O 2.91, O 3.16, O 3.31", "next_site_eV": 1.81, "neighbours_there_Å": "O 1.84, O 2.73, O 2.86, O 2.89, O 2.93, O 2.94, O 3.02", "guest_moves_Å": 2.9, "film's_largest_move_Å": 3.2, "lesser_sites_passed": 1}, {"top_eV": 2.48, "neighbours_at_the_top_Å": "O 1.85, O 2.70, O 2.75, O 2.81, O 2.86, O 2.94, O 3.08, O 3.13", "next_site_eV": 1.52, "neighbours_there_Å": "O 1.96, O 2.68, O 2.79, O 2.83, O 2.89, O 3.03, O 3.09", "guest_moves_Å": 1.0, "film's_largest_move_Å": 4.4, "lesser_sites_passed": 1}, {"top_eV": 1.8, "top_is": "the highest point of a pull or a band, as no saddle converged", "neighbours_at_the_top_Å": "O 1.96, O 2.74, O 2.77, O 2.90, O 2.92, O 2.93, O 3.01, O 3.28", "next_site_eV": 1.65, "neighbours_there_Å": "O 1.95, O 2.77, O 2.84, O 2.85, O 2.85, O 2.93, O 3.08", "guest_moves_Å": 0.6, "film's_largest_move_Å": 1.1}, {"top_eV": 2.03, "neighbours_at_the_top_Å": "O 2.06, O 2.41, O 2.75, O 2.78, O 2.79, O 2.82, O 2.84", "next_site_eV": 0.68, "neighbours_there_Å": "O 2.11, O 2.14, O 2.79, O 2.80, O 2.80, O 3.03", "guest_moves_Å": 4.2, "film's_largest_move_Å": 2.4, "lesser_sites_passed": 2}, {"top_eV": 2.28, "top_is": "the highest point of a pull or a band, as no saddle converged", "neighbours_at_the_top_Å": "O 2.06, O 2.46, O 2.65, O 2.87, O 3.06, O 3.30", "next_site_eV": 1.23, "neighbours_there_Å": "O 2.01, O 2.46, O 2.70, O 2.71, O 2.72, O 3.19", "guest_moves_Å": 0.8, "film's_largest_move_Å": 0.9}], "film's_bonds_changed_at_the_end": {"broken": {"Si–O": 1, "B–O": 1}, "made": {"Si–O": 1, "B–O": 2}}, "lasting_change_in_the_film_eV": 6.97}}, "cell 2": {"search": "6 paths that a learned potential proposed, 107 pulls (15 of them drawing together atoms of the film that had lost a bond) and 10 bands met 99 sites and 15 converged saddles, in 9,219 force calls, of which the last 3,784 gained little or nothing.", "barrier_eV": {"r²SCAN": 2.22, "r²SCAN+rVV10": 2.21, "PBEsol": 2.27, "HSE06": 2.45, "DD-PBE0": 2.44}, "r²SCAN": {"lowest_site": {"film's_bonds_changed": {"broken": {"B–O": 2}, "made": {"B–B": 1}}, "neighbours_Å": "O 2.16, O 2.23, O 2.60, O 2.77, O 2.88, O 2.91, O 2.94, O 3.07", "guest's_Bader_charge_e": 2.24, "cell's_moment_μB": 0, "lowest_empty_level": {"over_the_film's_valence_edge_eV": 4.64, "share_on_the_guest": 0.92}, "film's_strain_energy_eV": 9.68, "atoms_within_3.6_Å_of_the_guest_xyz": "O -1.49 -1.22 -0.98; O 1.74 -1.29 0.53; O -1.04 -1.59 1.78; O -0.82 1.57 -2.13; O -1.10 0.80 2.54; O 1.69 1.01 -2.14; O 0.02 2.66 1.24; O -2.32 1.91 0.61; O 3.07 0.86 0.32; Si 3.16 -0.76 0.04; Si -1.42 2.26 1.90; Si -1.80 -0.65 2.87; B -0.82 -2.96 1.57; B -2.48 -1.76 -1.70; Si 0.63 2.06 -2.76"}, "highest_top": {"distance_from_the_lowest_site_Å": 4.2, "film's_bonds_changed_since_then": {"broken": {"B–B": 1}, "made": {"B–O": 2}}, "neighbours_Å": "O 2.63, O 2.78, O 2.84, O 2.87, O 2.88, O 2.91, O 2.99, O 3.24", "guest's_Bader_charge_e": 1.4, "cell's_moment_μB": 2.0, "guest's_Hirshfeld_moment_μB": 1.17, "highest_filled_level": {"over_the_film's_valence_edge_eV": 4.54, "share_on_the_guest": 0.62}, "lowest_empty_level": {"over_the_film's_valence_edge_eV": 5.26, "share_on_the_guest": 0.83}, "film's_strain_energy_eV": 1.72, "atoms_within_3.6_Å_of_the_guest_xyz": "O 1.05 2.16 -1.09; O 0.19 -1.08 -2.56; O -0.29 -2.55 1.21; O -0.96 -2.45 -1.15; O 1.53 1.97 1.44; O -2.87 0.32 -0.31; O 0.10 -0.76 2.89; O -2.55 0.24 1.99; B -0.31 -2.34 -2.36; Si 1.71 3.00 0.17; Si 1.82 -0.74 -2.87; B -3.35 0.57 0.96"}, "hops": [{"top_eV": 0.77, "neighbours_at_the_top_Å": "O 2.17, O 2.19, O 2.85, O 2.91, O 2.91", "next_site_eV": 0.24, "neighbours_there_Å": "O 2.15, O 2.38, O 2.65, O 2.68, O 2.80, O 2.89, O 3.18", "guest_moves_Å": 3.7, "film's_largest_move_Å": 1.0, "lesser_sites_passed": 4}, {"top_eV": 2.0, "neighbours_at_the_top_Å": "O 2.52, O 2.58, O 2.66, O 2.75, O 2.80, O 2.89, O 3.08, O 3.31", "next_site_eV": 1.99, "neighbours_there_Å": "O 2.68, O 2.71, O 2.71, O 2.72, O 2.75, O 3.12, O 3.15, O 3.26", "guest_moves_Å": 0.3, "film's_largest_move_Å": 1.3, "lesser_sites_passed": 1}, {"top_eV": 2.22, "neighbours_at_the_top_Å": "O 2.63, O 2.78, O 2.84, O 2.87, O 2.88, O 2.91, O 2.99, O 3.24", "next_site_eV": 0.62, "neighbours_there_Å": "O 2.10, O 2.71, O 2.72, O 2.82, O 2.95, Si 3.15", "guest_moves_Å": 1.1, "film's_largest_move_Å": 1.7}, {"top_eV": 1.65, "neighbours_at_the_top_Å": "O 2.08, O 2.73, O 2.75, Si 2.81, O 2.86, O 3.04", "next_site_eV": 1.08, "neighbours_there_Å": "O 2.09, O 2.42, O 2.65, O 2.83", "guest_moves_Å": 3.2, "film's_largest_move_Å": 3.5, "lesser_sites_passed": 1}, {"top_eV": 2.19, "neighbours_at_the_top_Å": "O 2.06, O 2.41, O 2.83, O 3.09", "next_site_eV": 1.08, "neighbours_there_Å": "O 2.15, O 2.42, O 2.64, O 2.65, O 2.67, O 2.77, O 2.87, O 3.11, O 3.15, O 3.29", "guest_moves_Å": 3.9, "film's_largest_move_Å": 0.8}], "film's_bonds_changed_at_the_end": {"broken": {"Si–O": 1, "B–B": 1}, "made": {"B–O": 2}}, "lasting_change_in_the_film_eV": 0.0}}}, "doubts": ["Some of these results are doubtful; see the notes after them."], "notes_on_the_results": {"doubts": ["In cell 1 the guest leaves the film damaged, so a lower way probably exists, which may be a collective one.", "At the highest top in cell 2, the state in r²SCAN, r²SCAN+rVV10, PBEsol and DD-PBE0 has a moment of about 2 μB, but the structure was found with 0.", "At the highest top in cell 2, the state in HSE06 has opposite spins on different atoms, but the structure was found without spin.", "In cell 2 the single points put the barrier far from the search's own, so an electronic state probably differs."]}, "run_times": ["further relaxations at one charge, in r²SCAN at the searches' cutoff, in our DFT code, 2 runs (111 atoms): 6,948 to 8,813 s each on 8 vCPUs (Intel Xeon).", "a stretch of the search for hops, in r²SCAN at the searches' cutoff, in our DFT code, 8 runs (111 atoms): 3,331 to 10,736 s each on 16 vCPUs (AMD EPYC, AMD EPYC 9755, Intel Xeon, Intel Xeon 6975P-C, Intel Xeon Platinum 8488C).", "searches for saddles and their ends with a learned potential, and not DFT, 4 runs (111 atoms): 339 to 938 s each on one shared H100.", "saddles from proposed paths, in r²SCAN at the searches' cutoff, in our DFT code, 2 runs (111 atoms): 8,209 to 9,982 s each on 8 vCPUs (AMD EPYC).", "bands that could complete a lower chain, in r²SCAN at the searches' cutoff, in our DFT code, 2 runs (111 atoms): 57 to 87 s each on one H100.", "single points in r²SCAN, with the search for lower states, in our DFT code, 8 runs (110 to 111 atoms): 53 to 2,844 s each on 8 vCPUs (AMD EPYC, AMD EPYC 9755, Intel Xeon, Intel Xeon 6975P-C).", "single points in r²SCAN, then r²SCAN+rVV10, then PBEsol, with the search for lower states, in our DFT code, 5 runs (111 atoms): 128 to 1,959 s each on 8 vCPUs (AMD EPYC, AMD EPYC 9755, Intel Xeon).", "single points in HSE06, then DD-PBE0, with the search for lower states, in our DFT code, 5 runs (111 atoms): 28 to 51 s each on one H100.", "relaxations of the film with the guest taken out, in r²SCAN at the searches' cutoff, in our DFT code, 2 runs (110 atoms): 332 to 623 s each on 4 vCPUs (AMD EPYC 9755)."]}